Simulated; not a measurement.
{"fragment": "Al(N(CH3)2)F2", "formula": "AlC2H6NF2", "face": "RuAl(110)", "about": "Part of a network of reactions for the thermal atomic layer deposition of RuAl on itself. The slab was cut from the crystal at rev-vdW-DF2's lattice (a = 2.993 Å), and is 6.3 Å thick, with its lowest 50% of atoms held and Al and Ru outermost. In rev-vdW-DF2 its surface energy is 42% above that of the lowest face that was tried, (100), at chemical potentials midway between those of the film's equilibria with its two neighbouring solids. In rev-vdW-DF2's tests of this slab with Cl, CO and an adatom, a finer k-mesh than the energies' moved an energy of adsorption by up to 0.007 eV (0.4%), a wider cell (where the site was the same) by 0.01 eV (0.6%), and more held layers by 0.05 eV (2.7%), where the percentages are of those energies' mean size. The clean slab has no moment in rev-vdW-DF2, but r²SCAN+rVV10 has a magnetic state that is 1 meV an atom lower, which isn't used.", "method": "Plane-wave PAW DFT. rev-vdW-DF2 made the structures and vibrations, from starts that learned potentials proposed, and r²SCAN+rVV10, optB88-vdW and RPBE are single points on those structures. optB88-vdW is close kin to rev-vdW-DF2, so their agreement shows little, and RPBE has no dispersion, so it binds large fragments too weakly. A star marks what is adsorbed. Each fragment is alone in its cell on a clean face, where a film that grows is crowded and rough. Energies are electronic, with no zero-point energy unless they say so. The slab is Al32Ru32, with its lowest 32 atoms held, in a cell of 1.01 nm² by 22.5 Å, with a dipole correction. Its k-mesh is 2×2 shifted for structures and 3×3 for energies, which are extrapolated from a Gaussian smearing of 0.2 eV. Each energy had a search for lower electronic states. rev-vdW-DF2's also tested for a magnet, and the other methods have spin only where it found one. Free molecules and solids were relaxed in rev-vdW-DF2 too, in cells and meshes of their own, and each method has one cutoff for them and the slab. Atoms count as bonded within 1.22 times the sum of their covalent radii plus 0.1 Å, and hollows of different stacking aren't told apart. Wavenumbers are with the slab held still, so by the reduced mass the stretch of a bond to one of its atoms is too low, by up to about half where that atom is much the lighter.", "search": "The learned potential PET-MAD relaxed 112 starts, which were made by docking it at random sites. It then tried 96 changes to the lowest. Another learned potential relaxed 144 more starts. DFT relaxed 5 of the proposed structures.", "known_errors": ["Against 9 binding energies of H, O and small molecules on Ru, Rh and Ir, derived from measurements, the mean absolute error was 0.33 eV (29% of the mean size) in rev-vdW-DF2, 0.49 (43%) in r²SCAN+rVV10, 0.33 (29%) in optB88-vdW and 0.29 (25%) in RPBE. In rev-vdW-DF2, all of them were too strong. RPBE's error is mostly that of NH₃ and two alkanes, which it binds too weakly or not at all. In rev-vdW-DF2, 7 differences between them of over 0.2 eV (0.61 on average) were 25% off, and 100% had the right sign. So rev-vdW-DF2 missed our pass mark (0.2 eV and 25%, with differences under 50% off and 85% right in sign). Trends between faces are barely tested. No measured case had a halogen, a precursor or a large ligand, or was on Mo or a compound.", "In all 26 whole reactions that were checked against tabulated enthalpies (of metal halides, carbonyls and RuO₄), all four methods put the way from the gaseous precursor to the film too far uphill, by a mean 1.6 to 1.9 eV a molecule (47% to 57% of the mean size). Their spread doesn't show this error, and how it's shared among the steps is unknown.", "A random 75 early fragments were searched again, about three times as hard and from another seed. In rev-vdW-DF2 that found a state over 0.1 eV lower (3% of a mean formation energy) in 6 of them, by at most 0.8 eV. The larger ones among them had had about 50 to 65 starts on PET-MAD, where later ones have 112."], "first_starts_that_became_something_else_on_PET-MAD": {"AlF2* + N(CH3)2*": 1}, "adsorption_energy_eV": {"reaction": "Al(N(CH3)2)F2(g) → Al(N(CH3)2)F2*", "rev-vdW-DF2": -2.32, "r²SCAN+rVV10": -2.6, "optB88-vdW": -2.35, "RPBE": -1.09, "range": "1.51 eV, 72% of their mean size (0.28 eV without RPBE)", "signs": "agree"}, "formation_energy_eV": {"reaction": "Al(solid) + 2 CH4(g) + NH3(g) + 2 HF(g) → Al(N(CH3)2)F2* + 3.5 H2(g)", "rev-vdW-DF2": -3.31, "r²SCAN+rVV10": -3.39, "optB88-vdW": -3.68, "RPBE": -1.49, "range": "2.19 eV, 74% of their mean size (0.37 eV without RPBE)", "signs": "agree"}, "desorption": {"about": "Whole, by detailed balance with an ideal gas, assuming that every collision sticks with no barrier, on 15 sites a nm². It may react sooner. The adsorbate's atoms vibrate harmonically on a rigid slab, with imaginary modes and those under 50 cm⁻¹ raised to that, which understates the entropy of what is loosely bound.", "°C": [200, 300, 400], "rev-vdW-DF2_zero_point_change_on_adsorbing_eV": 0.02, "free_energy_of_adsorption_at_10_Pa_eV": {"rev-vdW-DF2": [-0.92, -0.63, -0.35], "r²SCAN+rVV10": [-1.19, -0.91, -0.63], "optB88-vdW": [-0.94, -0.66, -0.37], "RPBE": [0.32, 0.6, 0.88]}, "log10_rate_constant_per_s": {"rev-vdW-DF2": [-5.9, -1.7, 1.2], "r²SCAN+rVV10": [-8.8, -4.1, -0.9], "optB88-vdW": [-6.1, -1.9, 1.0], "RPBE": [7.3, 9.1, 10.4], "range": [16.1, 13.2, 11.3], "range_without_RPBE": [2.9, 2.4, 2.1]}}, "in_rev-vdW-DF2": {"bonded": "Al to 1 Al and 2 Ru; N to 1 Ru; F to 1 Al", "bonds_to_the_slab_Å": {"Al1–Ru(s)": [2.55, 2.76], "Al1–Al(s)": [2.76], "N6–Ru(s)": [2.22], "F12–Al(s)": [1.98]}, "own_bonds_Å": {"Al1–N6": 1.91, "C2–N6": 1.48, "N6–C7": 1.48, "Al1–F11": 1.68, "Al1–F12": 1.81}, "bader_charge_e": -0.1, "bader_charges_e": {"Al1": 2.33, "C2": 0.31, "N6": -1.25, "C7": 0.3, "F11": -0.88, "F12": -0.94}, "work_function_eV": {"clean": 4.91, "with_it": 5.04}, "d_band_centre_of_the_bonded_atoms_when_clean_eV": -0.83, "largest_move_of_a_slab_atom_Å": 0.19, "wavenumbers_cm-1": "57 72 83 110 142 177 195 198 202 263 281 300 310 363 470 501 546 783 910 1009 1067 1106 1119 1200 1385 1410 1412 1426 1436 1444 2867 2874 2923 2937 2973 3010", "structure_Å": "Al1 0.00 0.00 2.16; C2 1.99 1.95 3.04; H3 2.40 2.96 2.83; H4 2.72 1.20 2.71; H5 1.87 1.85 4.14; N6 0.70 1.77 2.36; C7 -0.26 2.70 2.99; H8 0.03 3.75 2.82; H9 -1.28 2.56 2.58; H10 -0.30 2.52 4.08; F11 -0.90 -0.41 3.51; F12 1.56 -0.92 2.10; Al(s) 1.68 -0.82 0.12; Ru(s) -0.96 -0.84 -0.05; Ru(s) 0.80 1.71 0.15"}, "run_times": ["a search for a fragment's poses with the learned potential PET-MAD (76 atoms): 466 s on 16 vCPUs (AMD EPYC).", "relaxations with a learned potential, and not DFT (76 atoms): 22 s on one shared H100.", "rev-vdW-DF2 relaxation of a slab, 6 runs (64 to 76 atoms): 22 to 414 s each on 16 vCPUs (AMD EPYC, Intel Xeon).", "rev-vdW-DF2 single point on a slab, with a search for lower electronic states, 3 runs (64 to 76 atoms): 40 to 566 s each on 16 vCPUs (AMD EPYC, Intel Xeon).", "r²SCAN+rVV10 single point on a slab, with a search for lower electronic states, 2 runs (64 to 76 atoms): 60 to 111 s each on 16 vCPUs (AMD EPYC).", "optB88-vdW single point on a slab, with a search for lower electronic states, 2 runs (64 to 76 atoms): 61 to 104 s each on 16 vCPUs (Intel Xeon).", "RPBE single point on a slab, with a search for lower electronic states, 2 runs (64 to 76 atoms): 22 to 71 s each on 16 vCPUs (Intel Xeon).", "rev-vdW-DF2 force constants of an adsorbate by finite differences in the DFT code, 2 runs (76 atoms): 409 to 663 s each on 16 vCPUs (AMD EPYC, Intel Xeon)."]}